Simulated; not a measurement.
{"formula": "Li3AuS2", "space_group": "Ibam", "property": "surface energy and band edges", "of": {"face": "(0 1 1)", "terminations": ["half a plane of Li, with S at 0.60 Å beneath it as cut", "half a plane of Li, with S at 0.60 Å beneath it as cut"]}, "method": {"name": "r²SCAN on a slab, with HSE06 for the band edges that are marked so", "program": "dft", "known_error": "In our tests on ten faces, ionisation energies were on average 0.4 eV off in HSE06 and 0.8 in r²SCAN, and up to 1.1 and 1.7 too low (MgO), and seven faces' affinities 0.3 and 0.4 eV off on average, and up to 0.9 and 1.2; the surface energy is untested."}, "notes": ["The cut leaves half of one plane on each side, and a face that ends in a whole plane can have very different values.", "The slab's two sides end in the same planes, but their atoms may lie differently, so its energy and stress are their means, and any pair of numbers has one for each.", "The slab is bare and stoichiometric. A learned potential (PET-OMat) chose its cut and starting positions, from which r²SCAN relaxed it, with its middle held. A reconstruction may have been missed.", "The remaining notes are on the crystal's structure and ground state.", "The gap in r²SCAN is typically 20 to 30% too narrow, by our tests.", "With spin–orbit coupling a gap in r²SCAN is usually too narrow, so it needn't be nearer the real one than the gap without."], "caution": "The crystal's structure or ground state is in some doubt; see the notes after the results.", "values": {"mean_surface_energy_J_per_m2": 0.58, "ionisation_energy_eV": [5.23, 5.21], "electron_affinity_eV": [2.84, 2.82], "ionisation_energy_hse06_eV": [5.54, 5.53], "electron_affinity_hse06_eV": [2.74, 2.72], "mean_tensile_surface_stress_averaged_over_directions_N_per_m": 0.0, "outer_atoms_move_out_from_slab_middle_A": [{"Li": -0.22}, {"Li": -0.21}]}, "structure": {"cell": {"a": 5.786, "b": 11.268, "c": 6.295}, "sites": [["Li", "4a", 0, 0, 0.25], ["Li", "8g", 0, 0.2723, 0.25], ["Au", "4d", 0.5, 0, 0], ["S", "8j", 0.2069, 0.1411, 0]], "relaxed_in": "r²SCAN", "starting_structure": "a measured one from the Crystallography Open Database", "slab": {"atoms": 72, "thickness_A": 16.5, "surface_cell": {"a": 7.07, "b": 10.81, "gamma": 77.5}}}, "ground_state": {"method": "r²SCAN", "program": "dft", "energy_above_hull_meV_per_atom": 0, "magnetic_order": "none"}, "notes_on_the_results": {"notes": ["The cut breaks 16.1 Li–S (2.47 to 2.54 Å) bonds per nm², besides 5.4 Li–Au (3.01 Å) contacts, for the two new faces together.", "The values leave out spin–orbit coupling, which takes the crystal's gap from 2.39 to 2.17 eV, and can move both band edges.", "Another cut of this face gives 0.6 J/m².", "The remaining notes are on the crystal's structure and ground state.", "Learned potentials relaxed some other structures of this formula and put them higher, and DFT didn't calculate them, so one may still be lower."]}, "run_times": {"this_property": ["The learned potential PET-OMat, first guess at the structure, which DFT may not use (12 atoms): 9 s on 4 vCPUs (Intel Xeon).", "The learned potential PET-OMat, screening and relaxations of candidate slabs, 3 runs (at most 128 atoms): from 47 s (1 face) to 11 min (14 faces) on 16 vCPUs (AMD EPYC), summing to 13 min.", "r²SCAN single point, 12 runs: from 12 s (48 atoms, 4 k-points, cell with vacuum) to 2.4 min (72 atoms, 56 k-points, cell with vacuum) on 16 vCPUs, summing to 7.2 min.", "r²SCAN single point, 9 runs: from 7 s (12 atoms, 80 k-points) to 17 s (36 atoms, 16 k-points, cell with vacuum) on 4 vCPUs (AMD EPYC), summing to 98 s.", "r²SCAN relaxation in a fixed cell, 8 runs (cell with vacuum): from 9 s (24 atoms, 9 k-points, 4 steps) to 2.0 min (144 atoms, 4 k-points, 4 steps) on 16 vCPUs, summing to 5.1 min.", "r²SCAN single point with band energies, 4 runs (cell with vacuum): from 12 s (36 atoms, 16 k-points, bands at 22 k-points) to 3.2 min (144 atoms, 6 k-points, bands at 17 k-points) on 16 vCPUs (AMD EPYC), summing to 5.5 min.", "r²SCAN single point with band energies, 2 runs (12 atoms, bands at 1 k-point): 5 s (48 k-points) and 5 s (32 k-points) on 4 vCPUs (AMD EPYC).", "HSE06 single point (12 atoms, 48 k-points): 12 s on 16 vCPUs (AMD EPYC).", "HSE06 single point, 4 runs (cell with vacuum): from 55 s (24 atoms, 6 k-points) to 95 s (96 atoms, 2 k-points) on 16 vCPUs, summing to 4.9 min.", "Together these used 9.6 vCPU-hours.", "These runs were for 5 cuts of its faces together."]}}